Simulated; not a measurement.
{"fragment": "Rh(acac)3", "formula": "RhC15H21O6", "covered_by": "Al*, 18 in the cell, or 11.4 a nm²", "abbreviations": {"acac": "acetylacetonate, C5H7O2"}, "face": "Rh(111)", "about": "Part of a network of reactions for the thermal atomic layer deposition of Rh on itself. The slab was cut from the crystal at rev-vdW-DF2's lattice (a = 3.811 Å), and is 6.6 Å thick, with its lowest 50% of atoms held. In rev-vdW-DF2's tests of this slab with Cl, CO and an adatom, a finer k-mesh than the energies' moved an energy of adsorption by up to 0.01 eV (0.6%), a wider cell (where the site was the same) by 0.04 eV (2.1%), and more held layers by 0.06 eV (3.0%), where the percentages are of those energies' mean size. The clean slab has no moment in rev-vdW-DF2, but r²SCAN+rVV10 has a magnetic state that is 3 meV an atom lower, which isn't used.", "method": "Plane-wave PAW DFT in our DFT code. rev-vdW-DF2 made the structures and vibrations, from starts that learned potentials proposed, and r²SCAN+rVV10, optB88-vdW and RPBE are single points on those structures. optB88-vdW is close kin to rev-vdW-DF2, so their agreement shows little. RPBE has no dispersion, so it binds large fragments too weakly, to the slab and to each other. A star marks what is adsorbed. Energies are electronic, with no zero-point energy unless they say so. PET-MAD ran with D3 dispersion. The slab is Rh100, with its lowest 50 atoms held, in a cell of 1.57 nm² by 32.5 Å, with a dipole correction. Its k-mesh is 2×2 shifted for structures and 3×3 for energies, which are extrapolated from a Gaussian smearing of 0.2 eV. Each energy had a search for lower electronic states. rev-vdW-DF2's also tested for a magnet, and the other methods have spin only where it found one. In a bond or a structure the slab's atoms are marked (s) and the layer's (l), and z is from the slab's highest atom under the layer alone. Atoms count as bonded within 1.22 times the sum of their covalent radii plus 0.1 Å, and hollows of different stacking aren't told apart. Wavenumbers are with the slab held still, so by the reduced mass the stretch of a bond to one of its atoms is too low, by up to about half where that atom is much the lighter. The layer is held still too, so the stretch of a heavy atom's bond to one of its light atoms can be several times too low. The layer serves as the surface. Its atoms stay near their places in the lowest arrangement found in which all touch the slab, and none of the slab's moves by over about 1.8 Å. Each energy is taken against that layer alone. Whatever the equation names is added to the whole layer. Whether such a layer would form, or last at a process's temperature, isn't tested here.", "the_layer_alone_in_rev-vdW-DF2": {"copies_by_their_bonds": {"Al to 3 Rh": 18}, "contacts_of_bonding_length_between_copies": {"Al–Al": 33}}, "known_errors": ["Against 9 binding energies of H, O and small molecules on Ru, Rh and Ir, derived from measurements, the mean absolute error was 0.33 eV (29% of the mean size) in rev-vdW-DF2, 0.49 (43%) in r²SCAN+rVV10, 0.33 (29%) in optB88-vdW and 0.29 (25%) in RPBE. In rev-vdW-DF2, all of them were too strong. RPBE's error is mostly that of NH₃ and two alkanes, which it binds too weakly or not at all. In rev-vdW-DF2, 7 differences between them of over 0.2 eV (0.61 on average) were 25% off, and 100% had the right sign. So rev-vdW-DF2 missed our pass mark (0.2 eV and 25%, with differences under 50% off and 85% right in sign). Trends between faces are barely tested. No measured case had a halogen, a precursor or a large ligand, or was on Mo or a compound.", "In all 26 whole reactions that were checked against tabulated enthalpies (of metal halides, carbonyls and RuO₄), all four methods put the way from the gaseous precursor to the film too far uphill, by a mean 1.6 to 1.9 eV a molecule (47% to 57% of the mean size). Their spread doesn't show this error, and how it's shared among the steps is unknown.", "That check is of clean faces. Among spectators only two values were checked, water's binding among O on Ru and CO's barrier to burning among O on Rh (with 0.44 of a layer, against the measured 0.5), and the mean absolute error was 0.18 eV (20% of the mean size) in rev-vdW-DF2, 0.33 (37%) in r²SCAN+rVV10, 0.18 (21%) in optB88-vdW and 0.27 (30%) in RPBE. These are too few for a pass.", "A lower arrangement may exist. A fragment that is no step's reactant has seldom had such a start.", "Of 161 random states and tops on covered faces, a search twice as long from another seed found one lower by over 0.1 eV for 29 (18%), by 1.12 eV at most, and only a higher one for 25. It found one for 1 of the 2 that had none.", "In 14 random cases with no spin in the narrower cells, VASP's r²SCAN+rVV10 gave the saddles' heights over their two ends within 0.008 eV of this program's on average (1.0% of their mean size), and 0.04 eV at worst."], "search": "The learned potential PET-MAD relaxed 112 starts, and then 96 changes to the lowest. The starts brought the free molecule down onto the layer, so a lower form may lie behind a barrier. Another learned potential relaxed the lowest again, with more starts. DFT relaxed 5 of the proposed structures. The given state is from one that was taken from the path of a step.", "reaction": "Rh(acac)3(g) → Rh(acac)3*", "its_energy_eV": {"covered": {"rev-vdW-DF2": -3.46, "r²SCAN+rVV10": -4.16, "optB88-vdW": -3.73, "RPBE": -0.27, "range": "3.89 eV, 134% of their mean size (0.70 eV without RPBE)", "signs": "agree"}, "clean": {"rev-vdW-DF2": -2.44, "r²SCAN+rVV10": -3.27, "optB88-vdW": -2.52, "RPBE": 1.55}}, "rise_from_the_clean_face_eV": {"rev-vdW-DF2": -1.02, "r²SCAN+rVV10": -0.89, "optB88-vdW": -1.22, "RPBE": -1.82, "range": "0.93 eV, 75% of their mean size (0.33 eV without RPBE)", "signs": "agree"}, "in_rev-vdW-DF2": {"bonded": "Rh to 1 Al; C to 1 Al (×3); O to 2 Al; O to 1 Al (×2)", "bonded_on_the_clean_face": "C to 1 Rh (×5); O to 1 Rh (×3)", "bonds_to_the_slab_Å": {"Rh1–Al(l)": [3.04], "C6–Al(l)": [2.06], "O7–Al(l)": [1.91, 2.17], "C8–Al(l)": [2.27], "C34–Al(l)": [2.1], "O35–Al(l)": [1.85], "O43–Al(l)": [1.87]}, "own_bonds_Å": {"C2–C6": 1.53, "Rh1–O7": 2.07, "C6–O7": 1.51, "C6–C8": 1.52, "C8–C10": 1.44, "C10–C11": 1.5, "Rh1–O15": 2.06, "C10–O15": 1.28, "C16–C20": 1.5, "Rh1–O21": 2.01, "C20–O21": 1.28, "C20–C22": 1.41, "C22–C24": 1.4, "C24–C25": 1.51, "Rh1–O29": 2.02, "C24–O29": 1.28, "C30–C34": 1.53, "Rh1–O35": 2.04, "C34–O35": 1.44, "C34–C36": 1.47, "C36–C38": 1.38, "C38–C39": 1.5, "Rh1–O43": 2.2, "C38–O43": 1.39}, "bader_charge_e": -3.51, "bader_charges_e": {"Rh1": 1.27, "C2": 0.01, "C6": -0.2, "O7": -1.28, "C8": -0.44, "C10": 0.75, "C11": 0.01, "O15": -1.05, "C16": 0.02, "C20": 0.75, "O21": -1.07, "C22": -0.06, "C24": 0.73, "C25": 0.02, "O29": -1.05, "C30": 0.02, "C34": -0.04, "O35": -1.22, "C36": -0.15, "C38": 0.35, "C39": 0.02, "O43": -1.27}, "work_function_eV": {"the_layer_alone": 4.57, "with_it": 3.28}, "structure_Å": "Rh1 0.00 0.00 4.76; C2 -3.38 -0.18 4.70; H3 -3.47 -1.25 4.46; H4 -4.39 0.22 4.84; H5 -2.83 -0.10 5.65; C6 -2.72 0.58 3.55; O7 -1.39 -0.04 3.22; C8 -2.47 2.05 3.87; H9 -3.41 2.64 3.83; C10 -1.77 2.34 5.09; C11 -1.91 3.69 5.73; H12 -0.92 4.18 5.76; H13 -2.61 4.34 5.19; H14 -2.24 3.57 6.77; O15 -1.02 1.52 5.71; C16 -0.95 -3.62 6.83; H17 -0.66 -4.31 6.02; H18 -2.05 -3.53 6.80; H19 -0.64 -4.04 7.79; C20 -0.32 -2.28 6.57; O21 -0.79 -1.67 5.55; C22 0.70 -1.80 7.41; H23 0.95 -2.41 8.27; C24 1.41 -0.60 7.25; C25 2.43 -0.19 8.28; H26 2.10 0.74 8.77; H27 3.39 0.02 7.80; H28 2.57 -0.96 9.05; O29 1.32 0.22 6.27; C30 2.09 3.04 4.80; H31 1.44 3.88 4.50; H32 3.11 3.43 4.92; H33 1.74 2.64 5.77; C34 2.05 1.94 3.74; O35 0.70 1.49 3.55; C36 3.00 0.85 4.05; H37 3.95 1.18 4.47; C38 2.80 -0.51 4.05; C39 3.74 -1.47 4.71; H40 3.29 -1.81 5.66; H41 3.90 -2.37 4.09; H42 4.72 -1.01 4.92; O43 1.59 -1.08 3.68; Al(l) -0.05 1.07 1.92; Al(l) -3.83 0.37 1.83; Al(l) -1.53 -1.39 1.88; Al(l) -1.86 3.19 2.01; Al(l) 2.49 2.68 1.82; Al(l) 1.50 -1.58 1.88"}, "notes_on_the_results": {"doubts": ["Rh(acac)3* moves an atom of the slab or the layer by 1.43 Å, so it doesn't simply lie on the face as that was cut."]}, "run_times": ["a search for a fragment's layers with the learned potential PET-MAD (131 atoms): 1,475 s on 16 vCPUs (Intel Xeon).", "anneals by molecular dynamics, and relaxations with a learned potential, and not DFT (118 atoms): 59 s on one shared H100.", "relaxations with a learned potential, and not DFT, 2 runs (118 to 161 atoms): 1 to 55 s each on one shared H100.", "rev-vdW-DF2 relaxation of a slab in our DFT code, 10 runs (118 to 161 atoms): 87 to 1,248 s each on 16 vCPUs (AMD EPYC, Intel Xeon).", "rev-vdW-DF2 single point on a slab in our DFT code, with a search for lower electronic states, 2 runs (118 atoms): 69 to 1,289 s each on 16 vCPUs (AMD EPYC, Intel Xeon).", "a search for a fragment's poses with the learned potential PET-MAD (161 atoms): 3,507 s on 16 vCPUs (Intel Xeon).", "a run of our DFT code that needed more memory, 2 runs (118 to 161 atoms): 203 to 298 s each on 16 vCPUs (AMD EPYC, Intel Xeon).", "rev-vdW-DF2 single point on a slab in our DFT code, with a search for lower electronic states, 2 runs (118 to 161 atoms): 486 to 799 s each on 32 vCPUs (AMD EPYC, Intel Xeon).", "r²SCAN+rVV10 single point on a slab in our DFT code, with a search for lower electronic states, 2 runs (118 to 161 atoms): 735 to 1,288 s each on 16 vCPUs (AMD EPYC, Intel Xeon).", "optB88-vdW single point on a slab in our DFT code, with a search for lower electronic states, 2 runs (118 to 161 atoms): 137 to 161 s each on 16 vCPUs (AMD EPYC).", "RPBE single point on a slab in our DFT code, with a search for lower electronic states, 2 runs (118 to 161 atoms): 192 to 510 s each on 16 vCPUs (Intel Xeon).", "rev-vdW-DF2 force constants of an adsorbate by finite differences in our DFT code, 8 runs (161 atoms): 1,660 to 3,290 s each on 16 vCPUs (AMD EPYC, Intel Xeon)."]}